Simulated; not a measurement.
{"formula": "BeAl2O4", "space_group": "Pnma", "property": "the elastic constants, and the bulk, shear and Young's moduli, in a hybrid", "method": {"name": "small strains in a hybrid, starting from the crystal as relaxed in PBE0", "program": "dft", "run_in": "PBE0", "as_run": ["The DFT code strained the relaxed crystal in PBE0. Its stresses are corrected for a coarse k-mesh by runs of r²SCAN."], "in_general": "The crystal is strained slightly along each independent direction, in the hybrid that relaxed it and its own magnetic order. Each cell's atoms are relaxed on a coarse k-mesh, and r²SCAN's change of stress on a fine one corrects for that, except in a magnetic or correlated insulator, or where a strain nearly closes r²SCAN's gap. The moduli are Hill's means at 0 K. The DFT code relaxes the crystal and each strained cell's atoms, and gives the stresses. Our own scripts combine them and fit the constants."}, "notes": ["The DFT code strained the relaxed crystal in PBE0. Its stresses are corrected for a coarse k-mesh by runs of r²SCAN."], "structure": {"cell": {"a": 9.39, "b": 5.466, "c": 4.416}, "sites": [["Be", "4c", 0.0925, 0.25, 0.4325], ["Al", "4a", 0, 0, 0], ["Al", "4c", 0.2726, 0.25, 0.9948], ["O", "4c", 0.0903, 0.25, 0.7866], ["O", "4c", 0.4334, 0.25, 0.241], ["O", "8d", 0.1632, 0.0159, 0.2568]], "relaxed_in": "PBE0", "starting_structure": "a measured one from the Crystallography Open Database"}, "values": {"bulk_modulus_in_GPa": 238, "shear_modulus_in_GPa": 162, "Young's_modulus_in_GPa": 397}, "notes_on_the_results": {"notes": ["Elastic constants in GPa (atoms relaxed under strains of about 1%, x along a and y in the plane of a and b): C₁₁ = 445, C₁₂ = 128, C₁₃ = 112, C₂₂ = 472, C₂₃ = 106, C₃₃ = 533, C₄₄ = 149, C₅₅ = 154, C₆₆ = 147.", "A polycrystal, by Hill's mean: bulk modulus 238 GPa, shear modulus 162 GPa, Young's modulus 397 GPa, Poisson's ratio 0.22.", "Held at the hybrid's lattice and not its own, and with its atoms relaxed, r²SCAN gives a bulk modulus of 240 GPa and a shear modulus of 165 GPa."]}, "run_times": {"this_calculation": ["r²SCAN relaxation in a fixed cell for the elastic constants, 7 runs (28 atoms, 80 k-points): from 15 s (5 steps) to 49 s (6 steps) on 16 vCPUs (AMD EPYC), summing to 3.2 min.", "PBE0 relaxation in a fixed cell for the elastic constants, 6 runs (28 atoms, 18 k-points, 3 steps): 46 s to 2.0 min each on 16 vCPUs (AMD EPYC), summing to 9.0 min.", "r²SCAN single point for the elastic constants, 12 runs (28 atoms): from 6 s (18 k-points) to 13 s (80 k-points) on 4 vCPUs (AMD EPYC), summing to 1.8 min.", "Together these used 3.4 vCPU-hours."]}}